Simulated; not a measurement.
{"formula": "ZrSi2", "space_group": "Cmmm", "property": "optical response and colour of a metal", "method": {"name": "r²SCAN", "program": "dft", "known_error": "In our tests on 21 metals, its reflectance near 633 nm missed the measured one by 4 percentage points in the median, but by 19 to 28 in copper, TiN and AuAl₂, and in an earlier test by 38 in VN."}, "notes": ["The spectrum is that of independent particles, without local fields or spin–orbit coupling. The free electrons' damping isn't calculated, but taken as 0.1 eV. The transitions between bands are smeared by 0.1 eV, and their lifetimes, which would smooth peaks and dips, are left out.", "A reflectance is a flat surface's at normal incidence, and the colour is that of its mirror reflection in daylight. They and ε are means over polarisations. The film is free-standing and has that mean ε, and the sunlight is AM1.5G. The sphere is far smaller than the wavelength, and a value for a range is a mean over photon energy.", "The lowest plasmon is taken as the first energy at which ε₁ rises through zero with an ε₂ under 2, or under 5 if that zero is sharp. The strongest peak of energy loss can lie far higher. Over 8 eV ε₁ often grazes zero, so the plasmon can be many eV wide, and another zero could have counted. Its energy hasn't been tested against measurement."], "values": {"unscreened_plasma_energy_of_free_electrons_eV": 3.73, "least_unscreened_plasma_energy_over_polarisations_eV": 2.73, "polarisation_of_plasmon_and_onset": "along a", "lowest_plasmon_eV": 18.26, "interband_onset_eV": null, "reflectance_percent": {"450 nm": 52, "550 nm": 52, "633 nm": 55, "650 nm": 56}, "permittivity_at_633_nm": {"ε1": 3.8, "ε2": 24}, "interband_ε2": {"0.5 eV": 44, "0.75 eV": 34, "1 eV": 31, "1.25 eV": 32, "1.5 eV": 31, "2 eV": 23, "3 eV": 21, "5 eV": 14}, "colour_CIELAB": {"L*": 78, "a*": 2, "b*": 1, "C*": 2}, "sunlight_absorbed_by_an_opaque_piece_percent": 44, "daylight_through_a_10_nm_film_percent": 20, "width_of_hyperbolic_range_eV": 0.0, "absorption_of_a_small_sphere_in_water_um2_per_um3": {"400 to 700 nm": 11, "700 to 1350 nm": 3.8}, "mean_interband_ε2_from_800_to_2500_nm": 33}, "structure": {"cell": {"a": 3.641, "b": 15.275, "c": 3.66}, "sites": [["Zr", "4i", 0, 0.3546, 0], ["Si", "2a", 0, 0, 0], ["Si", "2c", 0.5, 0, 0.5], ["Si", "4j", 0, 0.1994, 0.5]], "relaxed_in": "r²SCAN", "starting_structure": "a calculated one from the Alexandria database"}, "ground_state": {"method": "r²SCAN", "program": "dft", "energy_above_hull_meV_per_atom": 102, "magnetic_order": "none"}, "notes_on_the_results": {"notes": ["The free electrons' plasma energy is 3.73 eV (4.3 along a, 2.7 along b and 4.0 along c). The plasmon is given for light polarised along a, where the crystal conducts best. That polarisation's ε₁ first rises through zero at 0.72 eV, but with an ε₂ of 37 that is too damped to count as a plasmon. The lowest zero that is sharp, or has little loss, is the plasmon at 18.26 eV.", "For light polarised along a, the ε₂ of the transitions between bands is already over 1 at 0.3 eV, the lowest energy that is looked at, so no onset is given. A clear window, in which it stays under 1 just above the plasmon, is looked for only where the plasmon lies under 5 eV.", "At 633 nm, by axis, ε is −0.75 + 24i along a, 12 + 24i along b and 0.52 + 25i along c. Depending on the polarisation, it reflects 57% along a, 52% along b and 57% along c, a contrast of 5 points.", "The absorption of a small sphere of it in water has no strong, clear peak between 0.5 and 5 eV, but rises to 38 μm² per μm³ by 5 eV. The sphere's plasmon needs ε₁ near −3.5 and a small ε₂.", "From 3.63 eV to 4.82 eV, ε₁ is negative for one polarisation and positive for another, and that is the widest of several such stretches. But to count as hyperbolic it has to be larger in size than ε₂ in both, and no such range is 0.05 eV wide. Within that stretch it comes nearest at 3.76 eV, where ε is −0.10 + 18i along a, 0.91 + 17i along b and −1.1 + 17i along c.", "The remaining notes are on the crystal's structure and ground state.", "The crystal lies 102 meV per atom above another structure of this formula, a measured one (COD 1532424) in space group Cmcm."]}, "run_times": {"this_property": ["r²SCAN single point with independent-particle optics (6 atoms, 576 k-points, 41 empty bands): 8.4 min on 4 vCPUs (AMD EPYC)."]}}